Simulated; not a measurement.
{"formula": "V2Ru5As", "space_group": "Pbam", "property": "relaxed structure and formation energy", "method": {"name": "r²SCAN", "program": "dft", "known_error": "On alloys and other crystals with few anions or none in our tests, it missed measured formation enthalpies by 0.05 eV per atom and volumes by 1.5% on average. Its competing phases and elements may have used any of our builds. Put on one zero, their energies agreed within 0.13 meV per atom in nine of ten, but about one magnetic run in fifty ended in another state."}, "notes": ["A learned potential took the relaxation's first steps, and DFT finished it. No distortion of lower symmetry was looked for, except any that an order of spins or orbitals brings, so the crystal may be unstable against one.", "The hull is built from a list of measured and predicted phases of these elements, in the same method. Most of those were relaxed by a learned potential and then loosely by DFT, which in a few left the potential's cell as it was.", "In our tests the cohesive energies of 22 transition metals missed by 0.4 eV per atom on average, and a compound carries its elements' errors in proportion.", "The states at the Fermi level are averaged over about 0.1 eV.", "A label such as Ru1 counts that element's sites, in the structure's order.", "The formation energy is relative to bcc V, hcp Ru and black As (not its usual form).", "Our list of phases has no other structure of this formula, so none was compared."], "values": {"formation_energy_eV_per_atom": -0.295, "energy_above_hull_meV_per_atom": 0, "cohesive_energy_eV_per_atom": 5.76, "band_gap_eV": 0.0, "states_at_fermi_level_per_eV_per_atom": 0.37, "unenhanced_sommerfeld_coefficient_mJ_per_K2_per_mol_of_atoms": 0.87, "density_g_per_cm3": 10.53, "volume_Å3_per_atom": 13.45, "magnetic_order": "none", "dimensions_of_bonding": 3, "is_polar": false, "nearest_neighbours_Å": {"Ru–As": 2.47, "V–Ru": 2.51}, "neighbours": {"V": "10 Ru at 2.51 to 2.82 Å and 3 V (1 at 3.33 and 2 at 3.40 Å)", "Ru1": "4 V at 2.60 Å, 2 As at 2.64 Å and 6 Ru (2 at 2.69 and 4 at 2.85 Å)", "Ru2": "2 As at 2.47 Å, 4 V at 2.51 to 2.82 Å and 7 Ru at 2.77 to 2.90 Å", "Ru3": "1 As at 2.52 Å, 4 V (2 at 2.59 and 2 at 2.67 Å) and 7 Ru at 2.64 to 2.84 Å [1 more As at 3.36 Å]", "As": "8 Ru (4 at 2.47, 2 at 2.52 and 2 at 2.64 Å) [AsRu₈ cube]"}, "lowest_mixture_of_other_formulas": [{"formula": "V3Ru5", "space_group": "Pbam", "share_of_atoms": 0.667, "formation_energy_eV_per_atom": -0.29, "structure_is_by_analogy": true}, {"formula": "RuAs2", "space_group": "Pnnm", "share_of_atoms": 0.188, "formation_energy_eV_per_atom": -0.451, "structure_is_from": "the Materials Project"}, {"formula": "Ru", "share_of_atoms": 0.146}], "energy_above_that_mixture_meV_per_atom": -17}, "structure": {"cell": {"a": 5.276, "b": 10.19, "c": 4.002}, "sites": [["V", "4g", 0.1481, 0.1444, 0], ["Ru", "2b", 0, 0, 0.5], ["Ru", "4g", 0.178, 0.3916, 0], ["Ru", "4h", 0.1046, 0.7416, 0.5], ["As", "2d", 0, 0.5, 0.5]], "relaxed_in": "r²SCAN", "before_relaxation": {"source": "a guess, made by putting other elements into another crystal's structure, and relaxing or resizing it with learned potentials", "space_group": "Pbam", "cell": {"a": 5.293, "b": 10.116, "c": 4.041}, "sites": [["V", "4g", 0.1375, 0.144, 0], ["Ru", "2b", 0, 0, 0.5], ["Ru", "4g", 0.1739, 0.3906, 0], ["Ru", "4h", 0.1233, 0.7339, 0.5], ["As", "2d", 0, 0.5, 0.5]]}}, "notes_on_the_results": {"notes": ["No lower state came from starting with parallel or opposed spins."]}, "run_times": {"relaxation_and_ground_state": ["The learned potential PET-OMat, first guess at the structure, which DFT may not use (16 atoms): 9 s on 4 vCPUs (AMD EPYC).", "r²SCAN single point, 3 runs (16 atoms): from 18 s (210 k-points, light settings) to 25 s (48 k-points, spin-polarised) on 4 vCPUs (AMD EPYC), summing to 63 s.", "r²SCAN single point, 10 runs: from 10 s (16 atoms, 210 k-points, spin-polarised, light settings) to 32 s (32 atoms, 108 k-points, spin-polarised, light settings) on 16 vCPUs (AMD EPYC), summing to 2.8 min.", "r²SCAN relaxation (16 atoms, 180 k-points, 8 steps): 15 s on 16 vCPUs (AMD EPYC).", "r²SCAN single point with band energies (16 atoms, 210 k-points, bands at 210 k-points): 24 s on 16 vCPUs (AMD EPYC).", "Together these used 60 vCPU-minutes."]}}